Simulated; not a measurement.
{"formula": "TiAl3", "space_group": "I4/mmm", "property": "phonon spectrum", "method": {"name": "harmonic phonons by finite displacements in r²SCAN", "program": "The DFT code for the forces and phonopy 4.13 for the interpolation, with our own scripts for the force constants and sums", "known_error": "In our tests on crystals that r²SCAN makes metals without moments, the entropy at 298 K was typically 2% from the measured one and at worst 13% too low (13 crystals), the highest optical frequency at Γ, without any longitudinal shift, typically 4% and at worst 14% (14), and the zone's boundary wasn't tested."}, "notes": ["The force constants are from frozen waves at 4 distinct wavevectors, on a superlattice that is at least 7 Å across.", "The electrons are smeared by 0.15 eV, which weakens any anomaly that comes from the Fermi surface.", "On a superlattice under 10 Å across the displacements may be off by 5% or more, since it has few of the long waves on which they rest.", "The sums over the modes are given whether or not the crystal survives to each temperature, and leave out anharmonicity, thermal expansion and the electrons' part.", "The k-points can move a metal's low modes far: in our tests a denser mesh raised one by half in one metal, and made a large imaginary one real in another.", "An instability that the Fermi surface causes between the calculated wavevectors could be missed, as could a weak one to a uniform strain.", "The Debye temperature is that of a Debye spectrum with the same mean frequency, and can lie far from the usual one, which rests on the sound waves.", "The dispersion's lines are in the reciprocal axes of the conventional cell, and run from Γ up to the wave that doubles the primitive cell. A point with * is interpolated, which is least sure for the lowest branches, and can make a real mode imaginary. On a superlattice under 10 Å across, a low mode with * can be off by half or more, as one was in our test of HfVGe.", "Wavevectors q are in the reciprocal axes of the conventional cell."], "structure": {"cell": {"a": 3.853, "c": 33.607}, "sites": [["Ti", "4e", 0, 0, 0.0583], ["Ti", "4e", 0, 0, 0.3136], ["Al", "4c", 0, 0.5, 0], ["Al", "4d", 0, 0.5, 0.25], ["Al", "4e", 0, 0, 0.1873], ["Al", "4e", 0, 0, 0.4377], ["Al", "8g", 0, 0.5, 0.1236]], "relaxed_in": "r²SCAN", "starting_structure": "a calculated one from the Materials Cloud three-dimensional crystals database, as copied in the data set Massive Atomic Diversity"}, "values": {"has_imaginary_modes": false, "highest_frequency_cm-1": 413, "optical_frequencies_at_gamma_cm-1": [101, 101, 106, 106, 151, 154, 183, 183, 184, 184, 222, 227, 227, 233, 233, 234, 250, 258, 266, 266, 266, 267, 272, 272, 274, 299, 320, 332, 332, 333, 335, 335, 340, 340, 346, 346, 353, 353, 354, 354, 356, 356, 358, 382, 382], "frequencies_at_zone_boundary_cm-1": {"q = (0, 0, 1)": [53, 53, 53, 53, 80, 81, 144, 144, 151, 151, 208, 209, 209, 209, 213, 213, 228, 237, 237, 247, 259, 261, 266, 266, 266, 266, 272, 289, 298, 315, 331, 331, 335, 337, 337, 338, 338, 347, 347, 352, 352, 355, 355, 356, 356, 357, 382, 382], "q = (1/2, 1/2, 0)": [158, 158, 167, 174, 174, 185, 185, 185, 186, 187, 187, 192, 192, 199, 203, 204, 204, 204, 223, 239, 252, 252, 253, 254, 254, 258, 260, 261, 261, 263, 281, 281, 355, 356, 356, 356, 357, 358, 360, 361, 363, 370, 370, 376, 376, 381, 381, 413], "q = (1/2, 0, 1/2)": [167, 167, 184, 187, 206, 211, 218, 219, 232, 232, 234, 241, 245, 245, 245, 251, 252, 255, 260, 262, 263, 266, 269, 270, 277, 279, 279, 284, 285, 289, 302, 302, 305, 306, 308, 308, 313, 314, 316, 320, 327, 333, 335, 335, 342, 342, 348, 355]}, "dispersion_cm-1": {"(ζ, 0, 0)": {"ζ = 0": [0, 0, 0, 101, 101, 106, 106, 151, 154, 183, 183, 184, 184, 222, 227, 227, 233, 233, 234, 250, 258, 266, 266, 266, 267, 272, 272, 274, 299, 320, 332, 332, 333, 335, 335, 340, 340, 346, 346, 353, 353, 354, 354, 356, 356, 358, 382, 382], "ζ = 1/2*": [167, 167, 184, 188, 206, 211, 217, 220, 229, 232, 240, 240, 242, 242, 247, 249, 254, 257, 258, 260, 262, 268, 270, 270, 275, 279, 281, 284, 285, 289, 302, 302, 305, 307, 307, 310, 312, 313, 317, 319, 327, 333, 335, 335, 342, 342, 348, 355], "ζ = 1": [53, 53, 53, 53, 80, 81, 144, 144, 151, 151, 208, 209, 209, 209, 213, 213, 228, 237, 237, 247, 259, 261, 266, 266, 266, 266, 272, 289, 298, 315, 331, 331, 335, 337, 337, 338, 338, 347, 347, 352, 352, 355, 355, 356, 356, 357, 382, 382]}, "(ζ, ζ, 0)": {"ζ = 0": [0, 0, 0, 101, 101, 106, 106, 151, 154, 183, 183, 184, 184, 222, 227, 227, 233, 233, 234, 250, 258, 266, 266, 266, 267, 272, 272, 274, 299, 320, 332, 332, 333, 335, 335, 340, 340, 346, 346, 353, 353, 354, 354, 356, 356, 358, 382, 382], "ζ = 1/4*": [121, 140, 144, 150, 165, 168, 182, 192, 200, 210, 216, 224, 227, 229, 235, 238, 246, 252, 258, 260, 260, 261, 268, 269, 270, 271, 271, 281, 286, 289, 291, 294, 297, 306, 313, 321, 321, 325, 335, 341, 356, 358, 359, 363, 363, 365, 366, 390], "ζ = 1/2": [158, 158, 167, 174, 174, 185, 185, 185, 186, 187, 187, 192, 192, 199, 203, 204, 204, 204, 223, 239, 252, 252, 253, 254, 254, 258, 260, 261, 261, 263, 281, 281, 355, 356, 356, 356, 357, 358, 360, 361, 363, 370, 370, 376, 376, 381, 381, 413]}, "(0, 0, ζ)": {"ζ = 0": [0, 0, 0, 101, 101, 106, 106, 151, 154, 183, 183, 184, 184, 222, 227, 227, 233, 233, 234, 250, 258, 266, 266, 266, 267, 272, 272, 274, 299, 320, 332, 332, 333, 335, 335, 340, 340, 346, 346, 353, 353, 354, 354, 356, 356, 358, 382, 382], "ζ = 1/2*": [27, 27, 41, 79, 79, 118, 126, 126, 167, 167, 183, 198, 198, 221, 221, 222, 230, 236, 236, 248, 259, 264, 266, 266, 266, 266, 272, 284, 299, 318, 331, 331, 334, 336, 336, 339, 339, 347, 347, 352, 352, 355, 355, 356, 356, 358, 382, 382], "ζ = 1": [53, 53, 53, 53, 80, 81, 144, 144, 151, 151, 208, 209, 209, 209, 213, 213, 228, 237, 237, 247, 259, 261, 266, 266, 266, 266, 272, 289, 298, 315, 331, 331, 335, 337, 337, 338, 338, 347, 347, 352, 352, 355, 355, 356, 356, 357, 382, 382]}}, "density_of_states": {"bin_width_cm-1": 25, "percent_of_modes": [0, 0, 0, 1, 1, 2, 5, 8, 11, 13, 14, 10, 9, 12, 12, 2, 0]}, "mean_frequency_cm-1": 268, "mean_frequency_by_element_cm-1": {"Ti": 250, "Al": 273}, "debye_temperature_of_the_mean_frequency_K": 513, "widest_gap_cm-1": 0, "zero_point_energy_meV_per_atom": 49.7, "vibrational_free_energy_meV_per_atom": {"50 K": 50, "100 K": 49, "200 K": 40, "298 K": 22, "600 K": -72, "1000 K": -255}, "vibrational_entropy_J_per_K_mol_atoms": {"50 K": 0.4, "100 K": 3.6, "200 K": 13.3, "298 K": 21.3, "600 K": 37.4, "1000 K": 49.9}, "isochoric_heat_capacity_J_per_K_mol_atoms": {"50 K": 1.6, "100 K": 8.9, "200 K": 18.4, "298 K": 21.6, "600 K": 24.1, "1000 K": 24.6}, "isochoric_specific_heat_at_298_K_J_per_g_K": 0.671, "mean_on_site_force_constant_N_per_m": {"Ti": 187, "Al": 126}, "rms_displacement_along_one_axis_at_298_K_Å": {"Ti": 0.06, "Al": 0.073}, "rms_displacement_along_one_axis_at_0_K_Å": {"Ti": 0.039, "Al": 0.05}, "rms_displacement_by_axis_at_298_K_Å": {"Ti": {"c": 0.059, "perpendicular to c": 0.06}, "Al": {"c": 0.077, "perpendicular to c": 0.071}}}, "measured": ["Measured on Al3Ti (γ, I4/mmm): standard entropy 94.6 J/(mol K) (298 K)."], "ground_state": {"method": "r²SCAN", "program": "dft", "energy_above_hull_meV_per_atom": 0, "magnetic_order": "none"}, "notes_on_the_results": {"notes": ["The zone's boundary is listed only where a wave doubles the cell. The softest mode there has 64% of its kinetic energy on Al and 36% on Ti, and moves the atoms mostly perpendicular to c.", "The spectrum has no gap wider than 6 cm⁻¹."]}, "run_times": {"this_property": ["r²SCAN single point (16 atoms, 200 k-points): 10 s on 4 vCPUs (AMD EPYC).", "r²SCAN single point, 45 runs: from 11 s (16 atoms, 200 k-points) to 85 s (32 atoms, 100 k-points) on 16 vCPUs, summing to 22 min.", "phonopy, phonon spectrum and thermal properties from given force constants (16 atoms): 3 s on 4 vCPUs (Intel Xeon).", "phonopy, phonon density of states from given force constants (16 atoms): 2 s on 4 vCPUs (Intel Xeon).", "phonopy, phonon dispersion from given force constants (16 atoms): 2 s on 4 vCPUs (Intel Xeon).", "Together these used 5.8 vCPU-hours."]}}